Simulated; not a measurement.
{"formula": "Mg2CdS3", "space_group": "Fdd2", "property": "self-trapping of a carrier as a small polaron", "of": {"carrier": "electron"}, "method": {"name": "r²SCAN supercell at one k-point, searched from several distortions in PBEsol, with the carrier's self-interaction avoided by taking its energy from an orbital of the distorted, neutral cell and its forces from a run with a twentieth of it, and corrected for the cell's size", "program": "VASP 6.6.1, with our DFT code for the permittivities, and pydefect 0.10.1 for the correction", "known_error": "In 34 cases in oxides and halides, of which only three were free holes, it agreed with measurement on whether a carrier traps itself."}, "notes": ["A starting distortion around a single atom was calculated for Cd, and for no other element.", "The remaining notes are on the crystal's structure and ground state.", "The gap in r²SCAN is typically 20 to 30% too narrow, by our tests."], "values": {"trapping_energy_eV": 0.0}, "structure": {"cell": {"a": 8.102, "b": 24.308, "c": 11.464}, "sites": [["Mg", "8a", 0, 0, 0], ["Mg", "8a", 0, 0, 0.4994], ["Mg", "16b", 0.0008, 0.166, 0.4989], ["Cd", "16b", 0.0007, 0.3319, 0.4992], ["S", "16b", 0.0003, 0.2464, 0.3703], ["S", "16b", 0.0077, 0.0814, 0.8751], ["S", "16b", 0.0073, 0.4171, 0.8775]], "relaxed_in": "r²SCAN", "starting_structure": "a calculated one from the Alexandria database"}, "ground_state": {"method": "r²SCAN", "program": "our DFT code", "energy_above_hull_meV_per_atom": 21, "magnetic_order": "none"}, "notes_on_the_results": {"notes": ["The supercell has 72 atoms, and its images lie 11.5 Å apart. In that cell, at one mean-value k-point, away from Γ, VASP relaxed two starting distortions with PBEsol, in which none bound the electron, and then the likeliest that hadn't stayed localised with r²SCAN. In r²SCAN, at that k-point, the undistorted cell's lowest empty orbital is 61% on S, 31% on Cd and 8% on Mg, counting only what lies within spheres about the atoms, which would miss much of it if it is s-like. The electron's level is the energy of the lowest empty orbital of the distorted, neutral cell.", "A localised electron is only metastable, and costs 0.66 eV more than a free one at the conduction-band bottom. So the trapping energy is given as 0. Its level lies 0.48 eV below that edge, and the distortion costs 1.14 eV.", "37% of its orbital is on one Cd, with 38% in all on three S nearby. The Cd's 4 bonds to S, of 2.55 Å, lengthen by between 0.09 and 0.42 Å. The Cd moves 0.63 Å relative to those neighbours.", "These energies already include pydefect's correction for the cell's small size, mostly for the ions' polarisation beyond it. It lowers the electron's energy by 0.15 eV and deepens its level by 0.30 eV, but those parts depend on the supercell, and only the totals belong to the crystal. The correction uses a high-frequency permittivity of 4.2 to 4.3 by axis, and a static permittivity of 7.0 to 7.1 by axis."]}, "run_times": {"this_property": ["Our DFT code, r²SCAN single point (24 atoms, 25 k-points): 18 s on 4 vCPUs (Intel Xeon 6975P-C).", "Our DFT code, r²SCAN DFPT Γ-point phonons, permittivity and Born charges with their ground state (24 atoms, 25 k-points, further k-points of its own for the field's response): 98 s on 16 vCPUs (AMD EPYC).", "pydefect, finite-size charge corrections, 2 runs: 2 to 3 s each on 4 vCPUs (AMD EPYC)."]}}